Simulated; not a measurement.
{"series": "The (102) twin boundary in monoclinic crystals", "what_changes": "the crystal", "about": "These values are gathered from the members' own records, and the series may have further members that aren't given here. A pair of members is compared in the methods that have both. The methods disagree on it if two put it in opposite orders, each by more than any stated margin, and it's otherwise too close to tell if one is within that margin. Signs are counted likewise. A percentage is null where the mean size is within the margin. Agreement between methods doesn't show that they're right.", "quantities": [{"quantity": "the boundary's energy, in J/m²", "methods_and_checks": ["DFT at 0 K in the DFT code, on the lowest form that a search with potentials found, but for any that was set aside. r²SCAN relaxed it, and HSE06 and PBEsol are single points, scaled to their own bulk volumes. The boundary has the crystal's own composition. The parted faces keep the boundary's repeat, with no larger reconstruction, and may keep part of the boundary. A larger repeat or a further search may find a weaker cut. Too few measurements could be compared to pass or fail our energies of oxides' boundaries. The mean error of r²SCAN was 0.83 J/m² for 2 loosely measured polycrystals, MgO and Al₂O₃ (45% of their size). Two or three ordered boundaries stood for each."], "members": [{"member": "HfO2", "r²SCAN": 1.01, "HSE06": 1.008, "PBEsol": 1.009}, {"member": "ZrO2", "r²SCAN": 0.981, "HSE06": 0.986, "PBEsol": 0.986}], "agreement": {"margin": 0.02, "all methods": {"on_each_member's_sign": {"agree": 2, "disagree": 0}, "on_each_pair's_order": {"agree": 1, "disagree": 0}}, "HSE06 against r²SCAN": {"on_each_member's_sign": {"agree": 2, "disagree": 0}, "on_each_pair's_order": {"agree": 1, "disagree": 0}, "mean_difference": 0.0015, "mean_absolute_difference_as_percent_of_the_mean_size": 0.4, "mean_absolute_difference_in_changes_between_members_as_percent_of_their_mean_size": 24.1}, "PBEsol against r²SCAN": {"on_each_member's_sign": {"agree": 2, "disagree": 0}, "on_each_pair's_order": {"agree": 1, "disagree": 0}, "mean_difference": 0.002, "mean_absolute_difference_as_percent_of_the_mean_size": 0.3, "mean_absolute_difference_in_changes_between_members_as_percent_of_their_mean_size": 20.7}}}, {"quantity": "the work of separation, in J/m²", "methods_and_checks": ["DFT at 0 K in the DFT code, on the lowest form that a search with potentials found, but for any that was set aside. r²SCAN relaxed it, and HSE06 and PBEsol are single points, scaled to their own bulk volumes. The boundary has the crystal's own composition. The parted faces keep the boundary's repeat, with no larger reconstruction, and may keep part of the boundary. A larger repeat or a further search may find a weaker cut. Too few measurements could be compared to pass or fail our energies of oxides' boundaries. The mean error of r²SCAN was 0.83 J/m² for 2 loosely measured polycrystals, MgO and Al₂O₃ (45% of their size). Two or three ordered boundaries stood for each."], "members": [{"member": "HfO2", "r²SCAN": 2.18, "HSE06": 1.94, "PBEsol": 1.99}, {"member": "ZrO2", "r²SCAN": 1.97, "HSE06": 1.76, "PBEsol": 1.8}], "agreement": {"margin": 0.04, "all methods": {"on_each_member's_sign": {"agree": 2, "disagree": 0}, "on_each_pair's_order": {"agree": 1, "disagree": 0}}, "HSE06 against r²SCAN": {"on_each_member's_sign": {"agree": 2, "disagree": 0}, "on_each_pair's_order": {"agree": 1, "disagree": 0}, "mean_difference": -0.225, "mean_absolute_difference_as_percent_of_the_mean_size": 10.8, "mean_absolute_difference_in_changes_between_members_as_percent_of_their_mean_size": 14.3}, "PBEsol against r²SCAN": {"on_each_member's_sign": {"agree": 2, "disagree": 0}, "on_each_pair's_order": {"agree": 1, "disagree": 0}, "mean_difference": -0.18, "mean_absolute_difference_as_percent_of_the_mean_size": 8.7, "mean_absolute_difference_in_changes_between_members_as_percent_of_their_mean_size": 9.5}}}, {"quantity": "the excess volume, in Å³/Å²", "methods_and_checks": ["DFT at 0 K in the DFT code, on the lowest form that a search with potentials found, but for any that was set aside. r²SCAN relaxed it, and HSE06 and PBEsol are single points, scaled to their own bulk volumes. The boundary has the crystal's own composition. The parted faces keep the boundary's repeat, with no larger reconstruction, and may keep part of the boundary. A larger repeat or a further search may find a weaker cut. Too few measurements could be compared to pass or fail our energies of oxides' boundaries. The mean error of r²SCAN was 0.83 J/m² for 2 loosely measured polycrystals, MgO and Al₂O₃ (45% of their size). Two or three ordered boundaries stood for each."], "members": [{"member": "HfO2", "r²SCAN": 0.29}, {"member": "ZrO2", "r²SCAN": 0.29}]}]}